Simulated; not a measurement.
{"formula": "Ca2Fe3Al9", "space_group": "C2/c", "property": "orbital make-up of the electronic states", "method": {"name": "r²SCAN, with Löwdin's projections of the states", "program": "our DFT code", "known_error": "In our tests on 61 crystals, our DFT code and VASP agreed within 0.05 eV on a centre and 1 point on a share nine times in ten, but another choice of orbitals often changes a share by 10 to 60% of itself, and typically moves a centre by 0.1 eV, or by 0.3 for an early metal's d and 0.7 for a metal's p."}, "notes": ["Our DFT code projects the states on free atoms' orbitals, made orthogonal by Löwdin's method, and our own script averages over energy, so counts and shares are approximate.", "A shell's centre is the mean energy of the middle 80% of its filled states, over all its element's atoms, and its marks are the means around their 10% and 90% points. Its count includes its share of the bonds, so a formally empty shell has one too.", "Energies are from the Fermi level, and states are counted down to −12 eV, or −17 for Al 3p. A shell may have gaps between its marks, so its centre is a mean and needn't be a level. Weight in a distant band can pull a mark far out, and the centre too.", "Densities of states are of both spins, and are converged to about 5%, except beside narrow peaks and in dips. Those at the Fermi level are averaged over about 0.1 eV, so beside a steep edge they take in its tail.", "The rest of the states lies in shells that aren't named, such as most elements' outer s, or in no orbital, as between the atoms. Most metals' empty p shells aren't projected on, so their neighbours' counts and shares take in part of that weight.", "The empty d shell of Ca is projected on for the shares, and not for the counts.", "The d shell of Ca is wide enough to take in part of the neighbours' states, so its weight at the Fermi level can be too high.", "The remaining notes are on the crystal's structure and ground state.", "r²SCAN puts the magnetic metals Cr, Fe and Co too low in energy beside many of their compounds, so one that has been made can seem unstable, most of all where that element is among its competing phases.", "r²SCAN can give a metal moments that are too large, or that the real one lacks, and can choose the wrong order."], "values": {"filled_shells": {"Fe 3d": {"electrons_per_atom": 6.9, "centre_eV": -2.19, "lower_mark_eV": -3.7, "upper_mark_eV": -0.6}, "Al 3p": {"electrons_per_atom": 2.4, "centre_eV": -3.21, "lower_mark_eV": -7.2, "upper_mark_eV": -0.7}}, "states_at_the_fermi_level_per_eV_per_atom": 0.48, "mean_states_per_eV_per_atom_in_ranges_from_the_fermi_level": {"−1.5 to 0 eV": 0.64, "−0.3 to 0 eV": 0.52, "0 to 0.3 eV": 0.59, "0 to 1.5 eV": 0.37}, "shares_at_the_fermi_level_percent": {"Fe 3d": 48, "Al 3p": 29, "Ca 3d": 12, "the rest": 11}, "states_at_the_fermi_level_per_eV_per_atom_of_its_element": {"Ca 3d": 0.39, "Fe 3d": 1.08, "Al 3p": 0.21}}, "structure": {"cell": {"a": 13.032, "b": 7.461, "c": 10.588, "beta": 114.17}, "sites": [["Ca", "8f", 0.1693, 0.082, 0.2496], ["Fe", "4c", 0.25, 0.25, 0], ["Fe", "8f", 0.0854, 0.2427, 0.5018], ["Al", "4e", 0, 0.3683, 0.25], ["Al", "8f", 0.0622, 0.0893, 0.933], ["Al", "8f", 0.0969, 0.4176, 0.0482], ["Al", "8f", 0.1043, 0.3148, 0.7494], ["Al", "8f", 0.2241, 0.4205, 0.4354]], "relaxed_in": "r²SCAN", "starting_structure": "a calculated one from the Alexandria database"}, "ground_state": {"method": "r²SCAN", "program": "our DFT code", "energy_above_hull_meV_per_atom": 97, "magnetic_order": "ferrimagnetic"}, "notes_on_the_results": {"notes": ["Within 1.5 eV of the Fermi level the density of states, per eV and atom and averaged over about 0.1 eV, is highest (0.74) at −0.80 eV. Within 1.5 eV of the Fermi level it is lowest (0.086) at +1.15 eV."]}, "run_times": {"this_property": ["Our DFT code, r²SCAN single point with density of states, 2 runs (28 atoms, 6×6×6 k-mesh, 11×11×11 k-mesh for the density of states, spin-polarised): 6.6 to 12 min each on 16 vCPUs (Intel Xeon).", "Of these, the runs added for the analysis of the shells (methods run: r²SCAN) used 1.8 vCPU-hours.", "Of these, the runs added for the analysis of the Fermi level (methods run: r²SCAN) used 3.2 vCPU-hours.", "A calculation may also rest on runs that weren't added for it."]}}